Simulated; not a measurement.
{"formula": "RbTi2Br6", "space_group": "C2/m", "property": "magnetic ground state among collinear orders", "method": {"name": "r²SCAN+U+rVV10 (U = 1.4 eV on Ti)", "program": "dft", "known_error": "On oxides and halides with a U in our tests, it told rightly whether a magnet has a net moment or is an antiferromagnet in 158 of 184, missed measured ordered moments by 0.3 μB on average, and gave an order to 10 of 11 that really have none. Its competing phases and elements may have used any of our builds. Put on one zero, their energies agreed within 0.13 meV per atom in nine of ten, but about one magnetic run in fifty ended in another state."}, "notes": ["The moments are spins alone, and a site's is that within a sphere whose radius is about 0.4 of its atom's shortest bond.", "In our tests on five chlorides and bromides, the gap in r²SCAN with a U was up to 1.5 eV too narrow.", "With a U, an order of the d orbitals can distort a crystal far more than it really does."], "caution": "Some of these results are doubtful; see the notes after them.", "values": {"magnetic_order": "ferromagnetic", "kind_of_order_is_decided_in_this_method": false, "net_moment_μB_per_formula_unit": 3.0, "magnetisation_T": 0.12, "site_moments_μB": {"Ti": 1.26}, "list_of_orders": [{"order": "parallel spins", "energy_meV_per_magnetic_atom": 0}, {"order": "spins opposed in none of the Ti–Ti pairs at 3.63 Å, none at 3.97 Å and all at 7.83 Å", "energy_meV_per_magnetic_atom": 0.0}, {"order": "spins opposed in none of the Ti–Ti pairs at 3.63 Å, half at 3.97 Å and none at 7.83 Å", "energy_meV_per_magnetic_atom": 1.7}, {"order": "spins opposed in none of the Ti–Ti pairs at 3.63 Å, half at 3.97 Å and all at 7.83 Å", "energy_meV_per_magnetic_atom": 1.7}, {"order": "spins opposed in all of the Ti–Ti pairs at 3.63 Å, half at 3.97 Å and all at 7.83 Å", "energy_meV_per_magnetic_atom": 97}]}, "structure": {"cell": {"a": 6.759, "b": 11.448, "c": 7.827, "beta": 90.95}, "sites": [["Rb", "2a", 0, 0, 0], ["Ti", "4h", 0, 0.3413, 0.5], ["Br", "4i", 0.3695, 0, 0.71], ["Br", "8j", 0.1695, 0.1751, 0.3133]], "relaxed_in": "r²SCAN+U+rVV10 (U = 1.4 eV on Ti)", "starting_structure": "a calculated one from the Alexandria database"}, "ground_state": {"method": "r²SCAN+U+rVV10", "program": "dft", "energy_above_hull_meV_per_atom": 37}, "notes_on_the_results": {"notes": ["By their coarse meshes of k-points, the list's energies can be several meV off.", "The crystal's relaxation began in space group P-31m with 9 atoms in the primitive cell, and didn't keep that symmetry.", "The magnetic order is undecided, since the lowest states are too close to rank with confidence. One of them has opposed spins and no net moment, and the values are for another.", "This is the lowest state found from 14 collinear starts. The list's distances and energies, per Ti, are from rougher runs with fewer k-points, on the structure relaxed from parallel spins. With the full k-points, and relaxed only where that promised a gain, the best other state lies within 0.1 meV per Ti of it. In the rougher runs, an opposed order at +3.9 meV per Ti has a gap in r²SCAN+U+rVV10 that is 0.15 eV wider than parallel spins'. The list leaves out further states, from +3.8 up.", "The electrons with a U may settle in several states, and this is the lowest that a search found in this cell. The orbitals with a U have less symmetry than the starting structure, and the atoms were free to follow. A run that starts from free atoms' orbitals, with high parallel spins, ends instead in a metal. That lies 26 meV per atom above the lowest state that a search of the orbitals finds, with both on a starting guess that a learned potential had relaxed and DFT hadn't."]}}